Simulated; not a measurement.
{"step": "SiClCH2CHCH2* → CH2CHCH2* + SiCl*", "face": "NiSi₂(111)", "about": "Part of a network of reactions for the thermal atomic layer deposition of NiSi2 on itself. The slab was cut from the crystal at rev-vdW-DF2's lattice (a = 5.437 Å), and is 10.9 Å thick, with its lowest 50% of atoms held and Si outermost. In rev-vdW-DF2 it had the lowest surface energy of 18 endings of 9 low-index faces that aren't polar, each in its smallest cell, at chemical potentials midway between those of the film's equilibria with its two neighbouring solids. In rev-vdW-DF2's tests of this slab with Cl, CO and an adatom, a finer k-mesh than the energies' moved an energy of adsorption by up to 0.02 eV (2.5%), a wider cell (where the site was the same) by 0.009 eV (1.1%), and more held layers by 0.01 eV (1.2%), where the percentages are of those energies' mean size.", "method": "Plane-wave PAW DFT in our DFT code. rev-vdW-DF2 made the structures and vibrations, from starts that learned potentials proposed, and r²SCAN+rVV10, optB88-vdW and RPBE are single points on those structures. optB88-vdW is close kin to rev-vdW-DF2, so their agreement shows little, and RPBE has no dispersion, so it binds large fragments too weakly. A star marks what is adsorbed. Each fragment is alone in its cell on a clean face, where a film that grows is crowded and rough. Energies are electronic, with no zero-point energy unless they say so. The slab is Ni36Si72, with its lowest 54 atoms held, in a cell of 1.15 nm² by 27.5 Å, with a dipole correction. Its k-mesh is 2×2 shifted for structures and 3×3 shifted for energies, which are extrapolated from a Gaussian smearing of 0.2 eV. Each energy had a search for lower electronic states. rev-vdW-DF2's also tested for a magnet, and the other methods have spin only where it found one. Wavenumbers are with the slab held still, so by the reduced mass the stretch of a bond to one of its atoms is too low, by up to about half where that atom is much the lighter. Reactants and products are each at their lowest found, and apart, from runs that aren't among those timed here. Atoms count as bonded within 1.22 times the sum of their covalent radii plus 0.1 Å, and hollows of different stacking aren't told apart.", "search": "The learned potential PET-MAD began 18 scans and 40 guesses with the bonds half made, and refined the lowest, which it also tried at 24 other places. Another learned potential climbed from 32 copies of the lowest tops. DFT tried 1 of the lowest paths, and a lower one may exist. Moves between sites and conformers are taken to be faster than the step. One calculator jumped between all these structures, which is the likely cause of any warning on its trajectory's energy.", "known_errors": ["Against 15 barriers of small molecules on Ru, Rh, Ir and NiAl, derived from measurements (three are those of functionals that match molecular beams, one of them RPBE), the mean absolute error was 0.41 eV (46% of the mean size) in rev-vdW-DF2, 0.50 (55%) in r²SCAN+rVV10, 0.35 (39%) in optB88-vdW and 0.16 (18%) in RPBE. On average rev-vdW-DF2 put the 7 from the gas 0.56 eV (77%) too low, the 5 splittings on the surface 0.29 eV (31%) too low and the 3 recombinations 0.28 eV (22%) too high. In rev-vdW-DF2, 29 differences between them of over 0.2 eV (0.87 on average) were 58% off, and 86% had the right sign. So rev-vdW-DF2 missed our pass mark (0.2 eV and 25%, with differences under 50% off and 85% right in sign). RPBE met it. Trends between faces are barely tested. No measured case had a halogen, a precursor or a large ligand, or was on Mo or a silicide.", "A random 162 steps were searched again on PET-MAD alone, about three times as hard and from another seed. In rev-vdW-DF2 its top was over 0.1 eV lower (about 14% of a typical barrier) in 24, and that much higher in 11. Only 10 of the lower ones were converged saddles that lead to the products, and those were at most 0.5 eV lower.", "As a test of the program alone, VASP made r²SCAN+rVV10 single points on the same structures for 1099 steps of smaller fragments without spin. Its barriers differed from our DFT code's by a mean 0.004 eV (0.6% of their mean size), and by at most 0.03."], "outcome": "The top is a saddle that was converged on DFT's forces, with a negative curvature along its mode. DFT relaxations from its two sides gave the structures before and after it. Those could stop at 0.05 eV/Å, so either may be a shelf and no true minimum.", "top_above_the_reactants_eV": {"rev-vdW-DF2": 0.7, "r²SCAN+rVV10": 0.78, "optB88-vdW": 0.67, "RPBE": 0.53, "range": "0.25 eV, 37% of their mean size (0.11 eV without RPBE)"}, "reaction_energy_eV": {"rev-vdW-DF2": 0.46, "r²SCAN+rVV10": 0.57, "optB88-vdW": 0.43, "RPBE": 0.37, "range": "0.20 eV, 44% of their mean size (0.14 eV without RPBE)", "signs": "agree"}, "rates": {"about": "By transition-state theory, at kT/h over the highest in free energy of the top and the two sides, with no tunnelling, diffusion or count of equivalent paths. Where two fragments meet, a constant is per site, and is to be multiplied by both coverages. The adsorbate's atoms vibrate harmonically on a rigid slab, with imaginary modes and those under 50 cm⁻¹ raised to that, which understates the entropy of what is loosely bound.", "°C": [200, 300, 400], "forward": {"rev-vdW-DF2_zero_point_change_to_the_top_eV": -0.03, "rev-vdW-DF2_prefactor_over_the_top_at_300_°C_per_s": "9.8e+13", "log10_rate_constant_per_s": {"rev-vdW-DF2": [6.8, 8.1, 9.1], "r²SCAN+rVV10": [5.9, 7.4, 8.4], "optB88-vdW": [7.1, 8.4, 9.3], "RPBE": [8.6, 9.6, 10.3], "range": [2.7, 2.2, 1.9], "range_without_RPBE": [1.2, 1.0, 0.9]}}, "backward": {"rev-vdW-DF2_zero_point_change_to_the_top_eV": -0.01, "rev-vdW-DF2_prefactor_over_the_top_at_300_°C_per_s": "4.4e+13", "log10_rate_constant_per_s": {"rev-vdW-DF2": [11.1, 11.6, 12.0], "r²SCAN+rVV10": [11.4, 11.8, 12.1], "optB88-vdW": [11.1, 11.6, 12.0], "RPBE": [11.9, 12.3, 12.6], "range": [0.8, 0.7, 0.6], "range_without_RPBE": [0.3, 0.2, 0.1]}}}, "in_rev-vdW-DF2": {"apart": {"SiClCH2CHCH2*": "C to 1 Si (×2); Si to 1 Ni and 2 Si", "CH2CHCH2*": "C to 1 Si (×3)", "SiCl*": "Si to 1 Ni and 2 Si"}, "along_the_path": {"before": {"eV_against_the_top_on_the_structures_mesh": -0.01, "parting_C6–Si9_Å": 2.15, "bonded": "C to 1 Si; Si to 1 Ni and 2 Si"}, "top": {"eV_against_the_top_on_the_structures_mesh": 0.0, "parting_C6–Si9_Å": 2.4, "bonded": "C to 1 Si; Si to 1 Ni and 2 Si"}, "after": {"eV_against_the_top_on_the_structures_mesh": -0.02, "parting_C6–Si9_Å": 2.96, "bonded": "C to 1 Si; Si to 1 Ni and 2 Si"}}, "at_the_top": {"bonds_to_the_slab_Å": {"C1–Si(s)": [1.98], "Si9–Si(s)": [2.4, 2.4], "Si9–Ni(s)": [2.56]}, "own_bonds_Å": {"C1–C4": 1.46, "C4–C6": 1.37, "C6–Si9": 2.4, "Si9–Cl10": 2.12}, "bader_charge_e": -0.47, "bader_charges_e": {"C1": -0.54, "C4": 0.0, "C6": -0.18, "Si9": 0.77, "Cl10": -0.74}, "work_function_eV": {"clean": 4.74, "with_it": 4.42}, "d_band_centre_of_the_bonded_atoms_when_clean_eV": -2.67, "largest_move_of_a_slab_atom_Å": 0.13, "wavenumbers_cm-1": "86i 55 64 71 109 127 167 182 270 299 384 444 473 729 754 879 926 984 1014 1041 1189 1264 1370 1416 1527 2942 3005 3022 3048 3114", "structure_Å": "C1 0.00 0.00 1.99; H2 -0.54 -0.95 2.09; H3 1.07 -0.15 2.22; C4 -0.62 1.07 2.76; H5 -1.72 1.03 2.84; C6 0.02 2.18 3.24; H7 -0.50 2.85 3.92; H8 1.12 2.18 3.30; Si9 -0.01 3.90 1.56; Cl10 0.08 5.44 3.01; Si(s) -0.03 0.29 0.03; Ni(s) -0.01 4.82 -0.83; Si(s) -1.90 3.63 0.10; Si(s) 1.86 3.61 0.09"}}, "run_times": ["a search for a fragment's poses with the learned potential PET-MAD (118 atoms): 962 s on 16 vCPUs (AMD EPYC).", "a search for a step's saddles with the learned potential PET-MAD (118 atoms): 1,314 s on 16 vCPUs (Intel Xeon).", "rev-vdW-DF2 search for a saddle and its ends in our DFT code, with the learned potential PET-MAD choosing the steps (118 atoms): 323 s on 16 vCPUs (AMD EPYC).", "rev-vdW-DF2 relaxation of a slab in our DFT code (108 atoms): 33 s on 16 vCPUs (AMD EPYC).", "rev-vdW-DF2 single point on a slab in our DFT code, with a search for lower electronic states, 3 runs (108 to 118 atoms): 26 to 461 s each on 16 vCPUs (AMD EPYC).", "r²SCAN+rVV10 single point on a slab in our DFT code, with a search for lower electronic states, 2 runs (108 to 118 atoms): 128 to 170 s each on 16 vCPUs (AMD EPYC).", "optB88-vdW single point on a slab in our DFT code, with a search for lower electronic states, 2 runs (108 to 118 atoms): 47 to 89 s each on 16 vCPUs (AMD EPYC).", "RPBE single point on a slab in our DFT code, with a search for lower electronic states, 2 runs (108 to 118 atoms): 45 to 60 s each on 16 vCPUs (AMD EPYC).", "searches for saddles and their ends with a learned potential, and not DFT (118 atoms): 26 s on one shared H100.", "rev-vdW-DF2 force constants of an adsorbate by finite differences in our DFT code, 2 runs (118 atoms): 429 to 650 s each on 16 vCPUs (AMD EPYC, Intel Xeon)."]}